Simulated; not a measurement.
{"film": "amorphous In–Ga–Zn oxide (In:Ga:Zn = 2:1:2)", "defect": "one added H", "method": "Plane-wave PAW DFT in VASP 6.6.1, with the potentials In_d, Ga_d_GW, Zn, O and H, at 450 eV, in a periodic amorphous cell of about 72 metal atoms, made self-consistent at the one k-point (¼, ¼, ¼). Each run begins with a rough one in PBEsol, which in a charged cell gives a BRMIX warning, as it starts from neutral atoms. Every run is a single point at a structure that r²SCAN relaxed in our DFT code, in a cell that a learned potential had quenched. A defect's structure is a minimum from a search about one site. It needn't be the lowest there, nor its charge the stable one. The cell has one defect for about 100 O, and a uniform background cancels any charge. Its O are matched to the perfect film's by the least movement, which also names any vacant site, and a distance from the defect is from the nearest of that site and its H. The O K edge is the absorption of X-rays by one O's 1s electron, in the dipole approximation, as the mean of three polarisations. The cell is made self-consistent, without spin, with a whole 1s electron or half of one taken from that O and from the cell, in the meta-GGA r²SCAN or LAK. With that density held, the empty levels are found at four special k-points. A line's energy is its level, plus the cost in total energy of the whole hole in the same functional, plus one constant for each method, which puts crystalline ZnO's highest peak at 537.6 eV, the median of seven published spectra, which span 1.1 eV. Lines are Gaussians, 1 eV wide at half height, and there are no vibrations or excitations of a second electron. Everything is for 528 to 548 eV. The edge is where the cross-section first reaches 0.25 Mb, the mean energy is weighted by it, and a peak is a maximum that stands out by 3% of the highest. An initial-state shift is the depth of r²SCAN's 1s level with no hole, less the mean in the perfect cell. For that, the levels of the half of the atoms that lie furthest from the defect are aligned with the perfect cell's. The O is the hydroxyl's, or at a vacancy the one within 4 Å whose level the vacancy changes most, up or down. It's compared with the O at the same site of the perfect film. A film's spectrum would be the mean over all its O. The initial-state shifts aren't corrected for the charged defect's periodic images or background. In, Ga and Zn count as bonded to O within 2.65, 2.35 and 2.5 Å, and to H within 2.45, 2.2 and 2.25, and H to O within 1.3.", "film's_making": "The film is modelled by 7 cubic, periodic and stoichiometric cells of 161 atoms, with no surface and no hydrogen of their own. A learned potential cooled each from a melt, at 10 K/ps from 1,900 to 700 K, at no pressure. 1 more of this film's cells was dropped for beginning to crystallise. r²SCAN relaxed the cells to zero pressure, though a cube keeps a shear stress of about 1 GPa, and aged them: it put a vacancy (neutral, and +2) or a proton at each O, or a hydride beside each metal atom, relaxed, undid that and relaxed again, and kept any form that was over 0.04 eV lower with no O–O or metal–metal bond. A wider search can still find lower ones. A sputtered or ALD film isn't made so, and its structure may differ.", "known_errors": "At three sites in r²SCAN with a whole hole, a 3×3×3 mesh in place of the four k-points changed the cross-section by 1% on average, and moved the edge and peaks by at most 0.1 eV, though a faint peak can come or go. No larger cell was tried, and no second code has repeated a spectrum.", "lab_check": "Six measured peaks of crystalline β-Ga₂O₃, In₂O₃ and Mg(OH)₂ were compared with our nearest ones. On the scale that we had fixed beforehand, from the highest peaks of ZnO and MgO, r²SCAN's with a whole hole were 1.0 eV off on average, or 30% of the peaks' spacing, which misses our bar of 15%. That matched different peaks of MgO, so after seeing the spectra we set the scale here on ZnO alone. On it the miss is 0.5 eV (15%) with a whole hole in either functional, which is no fresh test. Half a hole does as well on the oxides, but gives no separate first peak in the hydroxide. The heights weren't checked, and we found no measured spectrum of a film like these or of a defect.", "series": "O K edges: added H atoms in amorphous In–Ga–Zn oxide (In:Ga:Zn = 2:1:2)", "cell": {"name": "cell 6, site 137", "atoms_with_no_defect": "In28 Ga14 Zn28 O91", "side_Å": 12.82, "film's_density_g/cm³": 6.03}, "charge": "+1", "hydrogen_is": "a hydroxyl", "atoms_within_4_Å_of_the_defect_or_described_below,_by_their_numbers_in_this_cell,_xyz_in_Å": "H 161: 0.00 0.00 0.00; O 99: 0.34 -0.83 -0.39; O 127: -0.85 1.68 0.60; Zn 51: -1.18 -1.61 -1.46; Zn 65: 2.28 -0.78 -0.68; O 156: -2.07 0.13 -1.47; Ga 32: -1.23 1.82 -1.29; In 25: 0.51 -2.16 1.45; O 123: 0.33 -0.45 2.82; O 151: -1.55 -2.32 1.07; O 133: 2.88 0.93 -0.07; In 11: -0.99 1.16 2.77; O 103: 2.51 -2.22 0.63; O 137: 0.24 3.18 -1.22; Ga 38: 0.04 3.35 0.84; In 13: 2.31 2.67 -1.01; O 112: -0.57 -1.50 -3.45; Ga 33: -3.00 -1.57 1.86; O 77: -2.76 0.06 2.73; O 92: -1.02 1.92 -3.24", "O": "atom 99", "is": "a hydroxyl's O", "neighbours_(and_how_many_O_each_metal_has)": "Zn at 1.96 Å (4 O), Zn at 2.01 Å (4 O), In at 2.28 Å (6 O); H at 0.981 Å", "from_the_defect_Å": 0.98, "in_the_perfect_film": "Zn at 1.86 Å (4 O), Zn at 1.89 Å (4 O), In at 2.10 Å (6 O)", "moved_from_there_Å": 0.1, "initial-state_shift_in_r²SCAN_eV": 1.1, "of_which_the_change_from_the_perfect_film_eV": 1.84, "absorption_in_the_perfect_film": {"cross-section_in_Mb_at_every_0.5_eV_from_528_eV": {"r²SCAN, whole hole": "0.00 0.00 0.00 0.00 0.02 0.06 0.16 0.28 0.40 0.52 0.70 0.86 0.90 0.84 0.78 0.68 0.62 0.59 0.56 0.63 0.73 0.74 0.63 0.53 0.52 0.55 0.53 0.47 0.45 0.46 0.45 0.40 0.33 0.28 0.29 0.32 0.39 0.47 0.51 0.48 0.44", "r²SCAN, half a hole": "0.00 0.00 0.01 0.02 0.06 0.12 0.21 0.28 0.37 0.52 0.72 0.86 0.87 0.87 0.85 0.77 0.74 0.70 0.70 0.75 0.84 0.85 0.75 0.68 0.69 0.67 0.63 0.59 0.58 0.58 0.56 0.47 0.37 0.33 0.34 0.38 0.45 0.53 0.54 0.52 0.52", "LAK, whole hole": "0.00 0.00 0.00 0.01 0.02 0.08 0.18 0.31 0.43 0.58 0.75 0.87 0.88 0.82 0.74 0.64 0.59 0.56 0.53 0.60 0.70 0.71 0.60 0.50 0.51 0.54 0.51 0.44 0.41 0.42 0.42 0.37 0.32 0.28 0.29 0.34 0.41 0.48 0.51 0.47 0.44"}, "peaks_in_eV_(and_Mb)": {"r²SCAN, whole hole": "533.8 (0.90), 538.2 (0.75), 540.5 (0.55), 547.0 (0.51)", "r²SCAN, half a hole": "533.7 (0.88), 538.3 (0.86), 546.8 (0.54)", "LAK, whole hole": "533.7 (0.89), 538.2 (0.72), 540.5 (0.54), 546.9 (0.51)"}, "edge_eV": {"r²SCAN, whole hole": 531.37, "r²SCAN, half a hole": 531.26, "LAK, whole hole": 531.27}, "mean_energy_eV": {"r²SCAN, whole hole": 538.7, "r²SCAN, half a hole": 538.84, "LAK, whole hole": 538.62}}, "absorption_with_the_defect": {"cross-section_in_Mb_at_every_0.5_eV_from_528_eV": {"r²SCAN, whole hole": "0.00 0.00 0.00 0.00 0.00 0.00 0.00 0.00 0.00 0.01 0.05 0.13 0.28 0.43 0.58 0.81 1.14 1.52 1.53 1.18 0.99 0.99 0.97 0.93 0.96 0.85 0.68 0.57 0.50 0.49 0.47 0.42 0.37 0.35 0.36 0.34 0.31 0.28 0.26 0.27 0.32", "r²SCAN, half a hole": "0.00 0.00 0.00 0.00 0.00 0.00 0.00 0.00 0.01 0.03 0.08 0.16 0.23 0.31 0.46 0.66 0.80 0.88 0.93 0.96 0.95 1.01 1.07 1.27 1.51 1.38 1.10 0.89 0.78 0.71 0.63 0.56 0.52 0.51 0.48 0.44 0.39 0.34 0.30 0.33 0.39", "LAK, whole hole": "0.00 0.00 0.00 0.00 0.00 0.00 0.00 0.00 0.00 0.01 0.05 0.14 0.29 0.46 0.60 0.84 1.21 1.58 1.52 1.13 0.94 0.92 0.90 0.86 0.88 0.81 0.68 0.56 0.49 0.48 0.46 0.42 0.36 0.34 0.34 0.33 0.31 0.28 0.27 0.27 0.33"}, "peaks_in_eV_(and_Mb)": {"r²SCAN, whole hole": "536.7 (1.60)", "r²SCAN, half a hole": "540.0 (1.52)", "LAK, whole hole": "536.7 (1.62)"}, "edge_eV": {"r²SCAN, whole hole": 533.92, "r²SCAN, half a hole": 534.17, "LAK, whole hole": 533.89}, "mean_energy_eV": {"r²SCAN, whole hole": 539.4, "r²SCAN, half a hole": 540.16, "LAK, whole hole": 539.35}}, "change_from_the_perfect_film_eV": {"edge": {"r²SCAN, whole hole": 2.55, "r²SCAN, half a hole": 2.91, "LAK, whole hole": 2.63}, "mean energy": {"r²SCAN, whole hole": 0.7, "r²SCAN, half a hole": 1.32, "LAK, whole hole": 0.73}}, "run_times": ["r²SCAN ground state, with core levels and field gradients, in VASP, 2 runs (161 to 162 atoms): 481 to 807 s each on 16 vCPUs (Intel Xeon).", "r²SCAN single point with a core hole, and its absorption at that density, in VASP, 2 runs (161 to 162 atoms): 1,285 to 1,419 s each on 16 vCPUs (AMD EPYC).", "r²SCAN single point with half a core hole, and its absorption at that density, in VASP, 2 runs (161 to 162 atoms): 1,595 to 3,024 s each on 16 vCPUs (AMD EPYC).", "LAK single point with a core hole, and its absorption at that density, in VASP, 2 runs (161 to 162 atoms): 1,635 to 1,772 s each on 16 vCPUs (AMD EPYC).", "LAK ground state, with core levels and field gradients, in VASP, 2 runs (161 to 162 atoms): 668 to 859 s each on 16 vCPUs (AMD EPYC, Intel Xeon)."]}